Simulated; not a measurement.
{"formula": "Mg3NiAl3Si2", "space_group": "P-62m", "property": "Bader charges", "method": {"name": "r²SCAN, with Bader's analysis of the density", "program": "our DFT code", "known_error": "In our tests on over 100 crystals, our DFT code's and VASP's mean charges of an element differed by 0.01 e in the median, and by about 0.3 e at most, in perchlorates, where our DFT code's match a calculation with all the electrons."}, "notes": ["A Bader charge is not an oxidation state: in a salt it's usually smaller, and in an alloy it also counts how the atoms share the space.", "Our own script averages the atoms' charges, and gives any maximum of the density on a bond between two like atoms of a non-metal or metalloid to those atoms.", "Electrons between the atoms, as in an electride, count as an atom's unless the density has a maximum there."], "values": {"mean_charges_e": {"Mg": 1.61, "Ni": -3.41, "Al": 1.35, "Si": -2.73}, "mean_basin_volumes_Å3": {"Mg": 6.0, "Ni": 30.1, "Al": 10.3, "Si": 34.4}}, "structure": {"cell": {"a": 6.639, "c": 3.872}, "sites": [["Mg", "3f", 0.3976, 0, 0], ["Ni", "1a", 0, 0, 0], ["Al", "3g", 0.7599, 0, 0.5], ["Si", "2d", "1/3", "2/3", 0.5]], "relaxed_in": "r²SCAN", "starting_structure": "a calculated one from the Alexandria database"}, "ground_state": {"method": "r²SCAN", "program": "our DFT code", "energy_above_hull_meV_per_atom": 51, "magnetic_order": "none"}, "run_times": {"this_property": ["Our DFT code, r²SCAN single point with Bader charges (9 atoms, 832 k-points): 22 s on 4 vCPUs (AMD EPYC)."]}}